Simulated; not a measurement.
{"formula": "Rb3MoF7", "space_group": "Cm", "property": "relaxed structure and formation energy", "method": {"name": "r²SCAN+U (U = 2.7 eV on Mo)", "program": "dft", "known_error": "On oxides and halides with a U in our tests, it missed measured formation enthalpies by 0.03 eV per atom and volumes by 1% on average. Its competing phases and elements may have used any of our builds. Put on one zero, their energies agreed within 0.13 meV per atom in nine of ten, but about one magnetic run in fifty ended in another state."}, "notes": ["The hull is built from a list of measured and predicted phases of these elements, in the same method. Most of those were relaxed by a learned potential and then loosely by DFT, which in a few left the potential's cell as it was.", "The energies of the metals with a U, and of O₂, F₂ and Cl₂, each have a shift that is fitted to measured formation enthalpies.", "In our tests on fluorides of Cr and Co, the method favoured the metal's higher valence by about 0.2 eV per metal atom, which bears on the energy above the hull.", "A label such as Rb1 counts that element's sites, in the structure's order.", "The formation energy is relative to bcc Rb, Mo's fitted energy and F₂'s fitted energy.", "The gap in r²SCAN+U may be too narrow, but a U on Mo or W can also open a gap in a crystal that is really a metal.", "r²SCAN+U can choose the wrong magnetic order, or give one to a crystal that really has none."], "caution": "Some of these results are doubtful; see the notes after them.", "structure": {"cell": {"a": 9.345, "b": 9.463, "c": 6.321, "beta": 134.06}, "sites": [["Rb", "2a", 0, 0, 0], ["Rb", "4b", 0.0379, 0.2588, 0.5596], ["Mo", "2a", 0.5183, 0, 1.0517], ["F", "2a", 0.2533, 0, 0.6224], ["F", "2a", 0.3569, 0, 0.1589], ["F", "2a", 0.6821, 0, 0.9479], ["F", "4b", 0.2233, 0.3766, 0.405], ["F", "4b", 0.447, 0.2044, 0.9232]], "relaxed_in": "r²SCAN+U (U = 2.7 eV on Mo)", "before_relaxation": {"source": "a calculated one from the Alexandria database", "space_group": "Cm", "cell": {"a": 9.258, "b": 9.031, "c": 6.784, "beta": 129.6}, "sites": [["Rb", "2a", 0, 0, 0], ["Rb", "4b", 0.0028, 0.2633, 0.4641], ["Mo", "2a", 0.4669, 0, 0.9222], ["F", "2a", 0.2105, 0, 0.5433], ["F", "2a", 0.3119, 0, 0.0452], ["F", "2a", 0.6292, 0, 0.8094], ["F", "4b", 0.1541, 0.3642, 0.2267], ["F", "4b", 0.3989, 0.2163, 0.7924]]}}, "values": {"formation_energy_eV_per_atom": -2.977, "energy_above_hull_meV_per_atom": 0, "band_gap_eV": 3.93, "gap_is_direct": false, "least_direct_gap_eV": 3.94, "density_g_per_cm3": 4.01, "volume_Å3_per_atom": 18.26, "magnetic_order": "ferromagnetic", "kind_of_order_is_decided_in_this_method": false, "net_moment_μB_per_formula_unit": 2.0, "dimensions_of_bonding": 3, "is_polar": true, "nearest_neighbours_Å": {"Mo–F": 2.02, "Rb–F": 2.69}, "neighbours": {"Rb1": "7 F at 2.73 to 2.94 Å", "Rb2": "7 F at 2.69 to 3.02 Å [1 more F at 3.50 Å]", "Mo": "7 F (4 at 2.02 and 3 at 2.04 Å) [MoF₇ pentagonal bipyramid]", "F1, F2, F3, F4 and F5": "1 Mo at 2.02 to 2.04 Å and 3 Rb at 2.69 to 3.02 Å"}, "shortest_distances_of_other_pairs_Å": {"Rb–Mo": 3.84, "Rb–Rb": 3.86}, "lowest_mixture_of_other_formulas": [{"formula": "Rb2MoF6", "space_group": "P-3m1", "share_of_atoms": 0.818, "formation_energy_eV_per_atom": -2.997, "structure_is_from": "our own calculations"}, {"formula": "RbF", "space_group": "Fm-3m", "share_of_atoms": 0.182, "formation_energy_eV_per_atom": -2.881, "structure_is_from": "the Materials Project"}], "energy_above_that_mixture_meV_per_atom": -1}, "notes_on_the_results": {"notes": ["DFT reaches this structure both by itself and after a learned potential has taken the relaxation's first steps. No distortion of lower symmetry was looked for, except any that an order of spins or orbitals brings, so the crystal may be unstable against one.", "The lowest orders that were compared lie within 1 meV per magnetic atom of each other, so in this method the crystal would order only below about 10 K, if at all, unless other pairs of spins couple more strongly.", "The crystal's relaxation moved far from the starting structure.", "Another structure of this formula, one built by analogy in space group P4/mbm, lies 14 meV per atom above the crystal.", "The magnetic order is undecided, since the lowest states are too close to rank with confidence.", "The gap depends on the order: in r²SCAN+U and on the same k-points, another state, with opposed spins and no net moment, has a gap that is 0.07 eV wider.", "Occupations of the d shells' natural orbitals, out of 1 for each spin, with U = 2.7 eV on Mo: Mo, majority 0.98 × 2, 0.28 × 2, 0.26 and minority 0.25, 0.24, 0.23, 0.14 × 2.", "The electrons with a U may settle in several states, and this is the lowest that a search found in this cell.", "The band gap is indirect, from the zone-boundary point k = (0, 0, 0.5) to the zone-boundary point k = (0.5, 0.5, 0). Both edges of the gap belong to the majority spin. The least direct gap within one spin lies at the zone-boundary point k = (0.5, 0.5, −0.5). Here k is in the reciprocal axes of the conventional cell."]}, "run_times": {"relaxation_and_ground_state": ["The learned potential PET-MAD, first guess at the structure, which DFT may not use (11 atoms): 13 s on 4 vCPUs (AMD EPYC).", "r²SCAN+U single point, 12 runs: from 8 s (11 atoms, 48 k-points, light settings) to 41 s (22 atoms, 24 k-points, spin-polarised, light settings) on 4 vCPUs (Intel Xeon), summing to 4.4 min.", "r²SCAN+U single point, 12 runs (spin-polarised): from 10 s (22 atoms, 30 k-points, light settings) to 31 s (22 atoms, 96 k-points) on 16 vCPUs (Intel Xeon), summing to 3.4 min.", "r²SCAN+U search for the lowest filling of the orbitals, 3 runs (11 atoms, 16 k-points, spin-polarised, light settings): 15 to 41 s each on 4 vCPUs (Intel Xeon), summing to 76 s.", "r²SCAN+U relaxation, 5 runs (spin-polarised): from 11 s (11 atoms, 48 k-points, 5 steps) to 26 s (22 atoms, 24 k-points, 9 steps) on 16 vCPUs, summing to 75 s.", "r²SCAN+U single point with band energies, 2 runs (11 atoms, 192 k-points, spin-polarised): 26 s (bands at 79 k-points) and 36 s (bands at 106 k-points) on 16 vCPUs (Intel Xeon).", "Together these used 1.9 vCPU-hours."]}}